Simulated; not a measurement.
{"formula": "CsNa2BO3", "space_group": "Pmmn", "property": "surface energy and band edges", "of": {"face": "(0 1 1)", "termination": "CsNa, with O at 0.42 Å beneath it as cut"}, "method": {"name": "r²SCAN on a slab, with HSE06 for the band edges that are marked so", "program": "dft", "known_error": "In our tests on ten faces, ionisation energies were on average 0.4 eV off in HSE06 and 0.8 in r²SCAN, and up to 1.1 and 1.7 too low (MgO), and seven faces' affinities 0.3 and 0.4 eV off on average, and up to 0.9 and 1.2; the surface energy is untested."}, "notes": ["The cut breaks 12.4 Cs–O (3.24 to 3.36 Å) and 12.4 Na–O (2.35 to 2.47 Å) bonds per nm², for the two new faces together.", "The slab is bare and stoichiometric. A learned potential (PET-OMat) chose its cut and starting positions, from which r²SCAN relaxed it, with its middle held. A reconstruction may have been missed.", "The remaining notes are on the crystal's structure and ground state.", "The gap in r²SCAN is typically 20 to 30% too narrow, by our tests."], "values": {"surface_energy_J_per_m2": 0.4, "ionisation_energy_eV": 2.85, "electron_affinity_eV": -1.4, "ionisation_energy_hse06_eV": 3.65, "electron_affinity_hse06_eV": -1.56, "tensile_surface_stress_averaged_over_directions_N_per_m": 0.4, "outer_atoms_move_out_from_slab_middle_A": {"Cs": 0.05, "Na": -0.31}}, "structure": {"origin_choice": 2, "cell": {"a": 5.791, "b": 6.227, "c": 5.576}, "sites": [["Cs", "2a", 0.25, 0.25, 0.13], ["Na", "4e", 0.25, 0.5184, 0.6398], ["B", "2b", 0.25, 0.75, 0.2194], ["O", "2b", 0.25, 0.75, 0.9719], ["O", "4f", 0.544, 0.25, 0.6497]], "relaxed_in": "r²SCAN", "starting_structure": "a measured one from the Crystallography Open Database", "slab": {"atoms": 70, "thickness_A": 20.8, "surface_cell": {"a": 5.79, "b": 8.36, "gamma": 90.0}}}, "ground_state": {"method": "r²SCAN", "program": "dft", "energy_above_hull_meV_per_atom": 0, "magnetic_order": "none"}, "notes_on_the_results": {"notes": ["The slab's lowest empty level lies 1.7 eV below the crystal's conduction band. It isn't counted as a state of the face, since it is bound by under 0.7 eV, if at all, and so probably spreads into the vacuum."]}, "run_times": {"this_property": ["The learned potential PET-OMat, first guess at the structure, which DFT may not use (14 atoms): 12 s on 4 vCPUs (AMD EPYC).", "The learned potential PET-OMat, screening and relaxations of candidate slabs, 3 runs (at most 128 atoms): from 1.8 min (1 face) to 13 min (15 faces) on 16 vCPUs (AMD EPYC), summing to 17 min.", "r²SCAN relaxation in a fixed cell, 6 runs (cell with vacuum): from 9 s (28 atoms, 9 k-points, 7 steps) to 88 s (140 atoms, 4 k-points, 6 steps) on 16 vCPUs, summing to 2.9 min.", "r²SCAN single point, 6 runs (cell with vacuum): from 13 s (42 atoms, 16 k-points) to 43 s (140 atoms, 6 k-points) on 16 vCPUs (AMD EPYC), summing to 2.2 min.", "r²SCAN single point, 6 runs: from 8 s (14 atoms, 72 k-points) to 51 s (28 atoms, 16 k-points, cell with vacuum) on 4 vCPUs, summing to 2.3 min.", "r²SCAN single point with band energies, 3 runs (cell with vacuum): from 25 s (42 atoms, 16 k-points, bands at 28 k-points) to 94 s (140 atoms, 6 k-points, bands at 14 k-points) on 16 vCPUs (AMD EPYC), summing to 2.8 min.", "r²SCAN single point with band energies, 2 runs (14 atoms, 36 k-points, bands at 1 k-point): 10 to 13 s each on 4 vCPUs (Intel Xeon).", "HSE06 single point, 4 runs: from 7 s (14 atoms, 36 k-points) to 2.7 min (84 atoms, 4 k-points, cell with vacuum) on 16 vCPUs (AMD EPYC), summing to 3.7 min.", "Together these used 7.9 vCPU-hours.", "These runs were for 3 cuts of its faces together."]}}